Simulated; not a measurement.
{"formula": "NiPdGe2", "space_group": "Pmn2_1", "property": "relaxed structure and formation energy", "method": {"name": "r²SCAN", "program": "dft", "known_error": "On alloys and other crystals with few anions or none in our tests, it missed measured formation enthalpies by 0.05 eV per atom and volumes by 1.5% on average. Its competing phases and elements may have used any of our builds. Put on one zero, their energies agreed within 0.13 meV per atom in nine of ten, but about one magnetic run in fifty ended in another state."}, "notes": ["A learned potential took the relaxation's first steps, and DFT finished it. No distortion of lower symmetry was looked for, except any that an order of spins or orbitals brings, so the crystal may be unstable against one.", "The hull is built from a list of measured and predicted phases of these elements, in the same method. Most of those were relaxed by a learned potential and then loosely by DFT, which in a few left the potential's cell as it was.", "In our tests the cohesive energies of 22 transition metals missed by 0.4 eV per atom on average, and a compound carries its elements' errors in proportion.", "The states at the Fermi level are averaged over about 0.1 eV.", "A label such as Ge1 counts that element's sites, in the structure's order."], "values": {"formation_energy_eV_per_atom": -0.296, "energy_above_hull_meV_per_atom": 45, "cohesive_energy_eV_per_atom": 4.42, "band_gap_eV": 0.0, "states_at_fermi_level_per_eV_per_atom": 0.28, "unenhanced_sommerfeld_coefficient_mJ_per_K2_per_mol_of_atoms": 0.65, "density_g_per_cm3": 8.71, "volume_Å3_per_atom": 14.8, "magnetic_order": "none", "dimensions_of_bonding": 3, "is_polar": true, "nearest_neighbours_Å": {"Pd–Ge": 2.4, "Ni–Ge": 2.42}, "neighbours": {"Ni": "6 Ge at 2.42 to 2.59 Å and 4 Pd (1 at 2.83, 2 at 2.91 and 1 at 2.92 Å)", "Pd": "6 Ge at 2.40 to 2.57 Å and 4 Ni (1 at 2.83, 2 at 2.91 and 1 at 2.92 Å)", "Ge1": "3 Pd (1 at 2.40 and 2 at 2.51 Å), 3 Ni (2 at 2.53 and 1 at 2.59 Å) and 2 Ge at 2.89 Å", "Ge2": "3 Ni (2 at 2.42 and 1 at 2.47 Å), 3 Pd (2 at 2.56 and 1 at 2.57 Å) and 2 Ge at 2.89 Å"}, "shortest_distances_of_other_pairs_Å": {"Ni–Ni": 3.5, "Pd–Pd": 3.5}, "lowest_mixture_of_other_formulas": [{"formula": "NiGe", "space_group": "Pnma", "share_of_atoms": 0.5, "formation_energy_eV_per_atom": -0.263, "structure_is_from": "the Materials Project"}, {"formula": "PdGe", "space_group": "Pnma", "share_of_atoms": 0.5, "formation_energy_eV_per_atom": -0.418, "structure_is_from": "the Materials Project"}], "energy_above_that_mixture_meV_per_atom": 45}, "structure": {"cell": {"a": 3.504, "b": 5.576, "c": 6.058}, "sites": [["Ni", "2a", 0, 0.249, 0], ["Pd", "2a", 0, 0.7412, 0.1171], ["Ge", "2a", 0, 0.0559, 0.388], ["Ge", "2a", 0, 0.5726, 0.7218]], "relaxed_in": "r²SCAN", "before_relaxation": {"source": "a calculated one from the Open Quantum Materials Database", "space_group": "Pmn2_1", "cell": {"a": 3.427, "b": 5.742, "c": 6.194}, "sites": [["Ni", "2a", 0, 0.2494, 0], ["Pd", "2a", 0, 0.7405, 0.1196], ["Ge", "2a", 0, 0.0538, 0.3845], ["Ge", "2a", 0, 0.5726, 0.7289]]}}, "notes_on_the_results": {"notes": ["The formation energy is relative to ferromagnetic fcc Ni, fcc Pd (ferromagnetic in r²SCAN, unlike the real metal; the moments lower that metal by about 10 meV per Pd atom) and diamond Ge.", "Another structure of this formula, one from the Materials Project in space group Pmc2_1, lies 31 meV per atom below the crystal. That structure has a formation energy of −0.328 eV per atom and 14.7 Å³ per atom, and is listed with 8 atoms in its primitive cell. On its own mesh of k-points, that structure's gap is zero in r²SCAN.", "No lower state came from starting with parallel spins.", "Its electrons could fill whole bands, but these overlap the next by at least 1.85 eV."]}, "run_times": {"relaxation_and_ground_state": ["The learned potential PET-OMat, first guess at the structure, which DFT may not use (8 atoms): 9 s on 4 vCPUs (Intel Xeon).", "r²SCAN single point, 5 runs (8 atoms): from 7 s (280 k-points, light settings) to 25 s (280 k-points, spin-polarised, light settings) on 4 vCPUs, summing to 70 s.", "r²SCAN relaxation, 2 runs (8 atoms): 10 s (672 k-points, 5 steps) and 12 s (320 k-points, 6 steps) on 16 vCPUs.", "r²SCAN single point with band energies (8 atoms, 400 k-points, bands at 315 k-points): 23 s on 16 vCPUs (Intel Xeon).", "Together these used 17 vCPU-minutes."]}}